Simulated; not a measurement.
{"formula": "C26H10F2N4S2", "space_group": "P-1", "property": "band gap under pressure", "method": {"name": "r²SCAN+rVV10, from cells of slightly less and more volume with the shape and atoms relaxed, at 0 K", "program": "dft", "known_error": "In our tests of r²SCAN on nine mostly stiff crystals without moments, the gap's dE/d ln V was on average 1.0 eV from the measured one and its dE/dP 7 meV per GPa, though a soft crystal's error per GPa can be many times that."}, "notes": ["Its molecules, chains or layers are only weakly bound to one another, so the modulus, and any slope per GPa, is rough."], "caution": "Some of these results are doubtful; see the notes after them.", "values": {"gap_slope_with_pressure_meV_per_GPa": -2.3, "gap_slope_with_log_volume_eV": 0.03, "least_direct_gap_slope_with_log_volume_eV": -0.09, "hydrostatic_bulk_modulus_GPa": 13.8}, "structure": {"cell": {"a": 6.921, "b": 7.755, "c": 9.042, "alpha": 80.58, "beta": 89.48, "gamma": 86.77}, "sites": [["C", "2i", 0.0047, 0.4483, 0.3568], ["C", "2i", 0.0482, 0.6631, 0.5204], ["C", "2i", 0.0567, 0.6202, 0.3718], ["C", "2i", 0.1137, 0.7386, 0.2483], ["C", "2i", 0.13, 0.6905, 0.1039], ["C", "2i", 0.1612, 0.913, 0.2524], ["C", "2i", 0.3065, 0.0301, 0.7415], ["C", "2i", 0.3174, 0.1003, 0.8744], ["C", "2i", 0.3531, 0.1273, 0.6054], ["C", "2i", 0.3741, 0.269, 0.8745], ["C", "2i", 0.416, 0.2967, 0.6021], ["C", "2i", 0.4241, 0.3669, 0.7379], ["C", "2i", 0.4749, 0.4214, 0.4799], ["H", "2i", 0.0051, 0.4065, 0.248], ["H", "2i", 0.2584, 0.8989, 0.7473], ["H", "2i", 0.2797, 0.0221, 0.9798], ["H", "2i", 0.3409, 0.0758, 0.5015], ["H", "2i", 0.3779, 0.3223, 0.9779], ["N", "2i", 0.1488, 0.6558, 0.9845], ["N", "2i", 0.2016, 0.0573, 0.2448], ["S", "2i", 0.5003, 0.4192, 0.2894], ["F", "2i", 0.0985, 0.8226, 0.5358]], "relaxed_in": "r²SCAN+rVV10", "starting_structure": "a measured one from the Crystallography Open Database"}, "ground_state": {"method": "r²SCAN+rVV10", "program": "dft", "energy_above_hull_meV_per_atom": 371, "band_gap_eV": 0.51, "magnetic_order": "none"}, "notes_on_the_results": {"notes": ["With 2% less and more volume (steps of 0.02 in ln V), and the shape and atoms relaxed, the pressure changes by +0.30 and −0.25 GPa, which is a bulk modulus of 13.8 GPa. Each 1% of volume changes a by 0.39%, b by 0.36% and c by 0.24%, and the angles too.", "The r²SCAN+rVV10 gap changes by −1 meV when squeezed and by 0 meV when stretched, so dE/d ln V is 0.03 eV and dE/dP is −2.3 meV per GPa.", "The least direct gap changes by +1 meV when squeezed and by −3 meV when stretched, so its dE/d ln V is −0.09 eV and its dE/dP is 6.5 meV per GPa. The two sides differ, so that slope is rough.", "A slope of under 1 eV in the volume is within the method's error, so even its sign is unsure.", "The remaining notes are on the crystal's structure and ground state.", "Its volume ends 7% smaller than in the measured structure from which it began. The calculation leaves out thermal and zero-point expansion.", "In our tests on crystals of molecules, so narrow a gap in r²SCAN+rVV10 was typically 25 to 40% narrower than HSE06's, which may itself be too narrow."]}, "run_times": {"this_property": ["r²SCAN+rVV10 relaxation in a fixed cell, 11 runs (44 atoms, 90 k-points): from 25 s (5 steps) to 2.1 min (8 steps) on 16 vCPUs, summing to 13 min.", "r²SCAN+rVV10 single point with band energies, 3 runs (44 atoms, bands at 45 k-points): from 9 s to 11 s (both of those: 48 k-points) on 16 vCPUs (AMD EPYC), summing to 31 s.", "Together these used 3.5 vCPU-hours."]}}